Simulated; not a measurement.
{"formula": "Lu2Ni2In", "space_group": "Cmmm", "property": "plasma frequency and Fermi velocity", "method": {"name": "r²SCAN", "program": "The DFT code and BoltzTraP2 26.3.1", "known_error": "In our tests on 28 metals, its plasma frequencies missed the measured ones by 13% in the median and were mostly too high, most of all in the magnets Fe and FeSn, at 1.7 and 2.6 times the measured."}, "notes": ["BoltzTraP2 interpolated the bands from 908 irreducible k-points. The sums over the Fermi surface are at 300 K, without spin–orbit coupling. The plasma frequency is Drude's, unscreened. All electrons are taken to have one mean free path λ, which isn't calculated. Correlations that make electrons heavier are left out."], "values": {"plasma_frequency_eV": 4.67, "rms_fermi_velocity_1e5_m_per_s": 5.77, "resistivity_times_mean_free_path_1e-16_ohm_m2": 13.7, "lowest_plasma_frequency_eV": 2.92, "highest_plasma_frequency_eV": 5.45, "resistivity_times_mean_free_path_along_best_axis_1e-16_ohm_m2": 9.99, "resistivity_times_mean_free_path_along_worst_axis_1e-16_ohm_m2": 29.2}, "structure": {"cell": {"a": 3.842, "b": 13.957, "c": 3.55}, "sites": [["Lu", "4i", 0, 0.1394, 0], ["Ni", "4j", 0, 0.3012, 0.5], ["In", "2c", 0.5, 0, 0.5]], "relaxed_in": "r²SCAN", "starting_structure": "a calculated one from the Materials Project"}, "ground_state": {"method": "r²SCAN", "program": "dft", "energy_above_hull_meV_per_atom": 0, "magnetic_order": "none"}, "notes_on_the_results": {"notes": ["The plasma frequency is 5.45 eV along a, 5.22 along c and 2.92 along b, with a root mean square of 4.67. On their own k-mesh, these sums have 0.48 states per eV and atom at the Fermi level.", "The resistivity times λ is 9.99 × 10⁻¹⁶ Ω m² along a, 11.8 along c and 29.2 along b, with a harmonic mean of 13.7."]}, "run_times": {"this_property": ["r²SCAN single point with band energies, 4 runs (5 atoms, 448 k-points): from 26 s to 40 s (both of those: bands at 320 k-points) on 4 vCPUs, summing to 2.0 min.", "r²SCAN single point with band energies (5 atoms, 448 k-points, bands at 908 k-points): 14 s on 16 vCPUs (AMD EPYC).", "BoltzTraP2, band interpolation and Boltzmann transport, 3 runs (5 atoms, 6 bands): from 9 s (138 irreducible k-points) to 12 s (369 irreducible k-points) on 4 vCPUs (Intel Xeon), summing to 32 s.", "Together these used 14 vCPU-minutes."]}}